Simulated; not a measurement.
{"formula": "Cs2TlF6", "space_group": "Fm-3m", "property": "magnetic ordering temperature, exchange couplings and magnons", "method": {"name": "r²SCAN linear response, with a classical Monte Carlo", "program": "The DFT code and UppASD 6.0.2"}, "notes": ["These values belong to the calculated collinear order, which may well not be the real one, and another order would have others.", "The spins are turned slightly, with all the electrons free to relax, and the energy is mapped on E = −Σ J e·e over pairs of unit vectors, so a positive J favours parallel spins.", "The Curie–Weiss temperature is much rougher than an ordering temperature, and can have the wrong sign where couplings compete.", "A coupling's neighbours are the number of such pairs that an atom of its first site has, on average.", "The values leave out spin–orbit coupling.", "The remaining notes are on the crystal's structure and ground state.", "Without a U, r²SCAN can turn an insulating oxide or halide with moments into a metal.", "r²SCAN can give a metal moments that are too large, or that the real one lacks, and can choose the wrong order."], "caution": "Some of these results are doubtful; see the notes after them.", "structure": {"cell": {"a": 9.179}, "sites": [["Cs", "8c", 0.25, 0.25, 0.25], ["Tl", "4a", 0, 0, 0], ["F", "24e", 0.23, 0, 0]], "relaxed_in": "r²SCAN", "starting_structure": "a calculated one from the Alexandria database"}, "values": {"curie_temperature_K": 53, "mean_field_temperature_K": 251, "curie_weiss_temperature_K": 238, "model_keeps_the_order": true, "magnon_bandwidth_meV": 1660, "spin_wave_stiffness_meV_Å2": 270, "exchange_stiffness_pJ_per_m": 0.56, "mean_spins_with_what_they_induce_μB": {"Tl": 0.15, "F": 0.14}, "chief_couplings": [{"pair": "Tl–F", "distance_Å": 2.11, "neighbours": 6, "J_meV": 16.9}, {"pair": "F–F", "distance_Å": 2.99, "neighbours": 4, "J_meV": 3.0}, {"pair": "F–F", "distance_Å": 3.5, "neighbours": 4, "J_meV": 0.5}, {"pair": "F–F", "distance_Å": 4.22, "neighbours": 1, "J_meV": 22.4}]}, "ground_state": {"method": "r²SCAN", "program": "dft", "energy_above_hull_meV_per_atom": 73, "magnetic_order": "ferromagnetic", "kind_of_order_is_decided_in_this_method": false}, "notes_on_the_results": {"notes": ["No d or f shell in it has a moment of over 0.25 μB, so the model takes the atoms with the largest moments for its spins. Such moments needn't act as rigid spins, so its temperatures may be far off.", "An oxide or a halide without a gap is often a false metal, whose couplings can be far from the real crystal's.", "In this calculation it is a metal.", "All of one atom's couplings add up to: Tl +103, F +54.5 meV. The model fades them out between 12 and 24 Å, and each sum is of the faded ones, though the chief couplings are given whole.", "In the model this order is stable against every small turn, so no spiral, canting or other order lies lower.", "Moments this small change their size as they turn, which the model leaves out, so the temperatures may be wrong by a factor of two or more.", "The magnons are from linear spin-wave theory without anisotropy. The higher magnons would be broadened by the electrons' spin flips. The model holds these small moments at a fixed size, so its magnons may be far off.", "The response is on a k-mesh of 512 points, with a smearing of 0.1 eV.", "A metal's distant couplings converge slowly. In our test on 142 metals of up to 16 atoms, by the force theorem, a k-mesh 1.5 times as fine, with the couplings faded out by 36 Å, changed the mean-field temperature by a median 1%. It changed those stiffnesses and magnon speeds that we would give as values by a median 3%, and one in ten by over 14%, and it reversed the order's stability against small turns in 9 of the metals.", "The remaining notes are on the crystal's structure and ground state.", "The magnetic order is undecided, since the lowest states are too close to rank with confidence."]}, "run_times": {"this_property": ["r²SCAN single point (9 atoms, 5×5×5 k-mesh, spin-polarised, light settings): 11 s on 4 vCPUs (Intel Xeon).", "r²SCAN single point with exchange couplings (9 atoms, 8×8×8 k-mesh, spin-polarised): 7.7 min on 4 vCPUs (Intel Xeon).", "UppASD, classical Heisenberg Monte Carlo temperature scan with the model's ground state and spin waves (7 spins and 7,420 couplings per cell, supercells of some thousands of spins): 3.8 min on 2 vCPUs (Intel Xeon).", "Together these used 39 vCPU-minutes."]}}